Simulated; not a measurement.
{"formula": "V3Ga", "space_group": "Pm-3n", "property": "sound speeds, the Debye temperature, and rough estimates of the thermal conductivity", "method": {"name": "Christoffel's equation for sound, starting from the crystal as relaxed in revPBE+D3", "program": "dft", "run_in": "revPBE+D3", "by_quantity": ["Debye temperature, longitudinal speed of sound, transverse speed of sound: revPBE+D3, from the elastic constants"], "in_general": "The elastic constants, from strained cells in the ground state's own method, give the speeds and the Debye temperature. Cahill's model gives the conductivity of a glass, and Slack's formula a rough one for the crystal, with no scattering calculated and the anharmonicity guessed from Poisson's ratio. In our test on 51 measured crystals, with r²SCAN's elastic constants, Slack's was typically off by a factor of 2.6, either way. The ground state's own program gives the stresses. Our own scripts fit the elastic constants to them, and apply the published formulas."}, "structure": {"cell": {"a": 4.683}, "sites": [["V", "6c", 0.25, 0, 0.5], ["Ga", "2a", 0, 0, 0]], "relaxed_in": "revPBE+D3", "starting_structure": "a calculated one from the Materials Project"}, "values": {"longitudinal_sound_speed_of_a_polycrystal_in_km/s": 5.78, "shear_sound_speed_of_a_polycrystal_in_km/s": 2.21, "Debye_mean_of_the_sound_speeds_in_km/s": 2.48, "highest_sound_speed_in_any_direction_in_km/s": 6.12, "lowest_sound_speed_in_any_direction_in_km/s": 1.87, "acoustic_impedance_of_a_polycrystal_in_MRayl": 41.6, "Debye_temperature_from_the_elastic_constants_in_K": 315, "least_lattice_thermal_conductivity_at_300_K_by_Cahill's_model_in_W/(m_K)": 0.9, "lattice_thermal_conductivity_at_300_K_by_Slack's_formula_in_W/(m_K)": null}, "notes_on_the_results": {"notes": ["Sound, from the elastic constants by the DFT code's revPBE+D3: in a polycrystal 5.78 km/s lengthwise and 2.21 in shear, from a bulk modulus of 193 GPa, a shear modulus of 35.1 GPa and a density of 7.20 g/cm³. Its acoustic impedance is 41.6 MRayl.", "The three waves' speeds in km/s are 6.12, 1.87 and 1.87 along a. Over all directions they range from 1.87 to 6.12.", "Debye temperature: 315 K, from a mean speed of 2.48 km/s, which is over the single crystal's directions and weights the slowest waves most.", "Cahill's model gives 0.90 W/(m K) at 300 K for the conductivity that its lattice would have as a glass, which is roughly the least that it could have.", "In revPBE+D3 it is a metal, whose electrons carry and scatter heat, so Slack's estimate is left out."]}, "run_times": {"this_calculation": ["revPBE+D3 relaxation in a fixed cell for the elastic constants, 3 runs (8 atoms, 15×15×15 k-mesh, spin-polarised): from 9 s (1 step) to 2.3 min (5 steps) on 16 vCPUs (AMD EPYC), summing to 4.2 min."]}}